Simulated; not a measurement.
{"formula": "Ca2MnIr2", "space_group": "Immm", "property": "Bader charges", "method": {"name": "r²SCAN, with Bader's analysis of the density", "program": "our DFT code", "known_error": "In our tests on over 100 crystals, our DFT code's and VASP's mean charges of an element differed by 0.01 e in the median, and by about 0.3 e at most, in perchlorates, where our DFT code's match a calculation with all the electrons."}, "notes": ["A Bader charge is not an oxidation state: in a salt it's usually smaller, and in an alloy it also counts how the atoms share the space.", "Our own script averages the atoms' charges, and gives any maximum of the density on a bond between two like atoms of a non-metal or metalloid to those atoms.", "Electrons between the atoms, as in an electride, count as an atom's unless the density has a maximum there.", "The values leave out spin–orbit coupling.", "The remaining notes are on the crystal's structure and ground state.", "r²SCAN can give a metal moments that are too large, or that the real one lacks, and can choose the wrong order."], "values": {"mean_charges_e": {"Ca": 1.35, "Mn": 0.44, "Ir": -1.57}, "mean_basin_volumes_Å3": {"Ca": 13.7, "Mn": 17.2, "Ir": 29.4}}, "structure": {"cell": {"a": 4.237, "b": 5.432, "c": 8.996}, "sites": [["Ca", "4i", 0, 0, 0.3006], ["Mn", "2b", 0, 0.5, 0.5], ["Ir", "4g", 0, 0.2648, 0]], "relaxed_in": "r²SCAN", "starting_structure": "a calculated one from the Alexandria database"}, "ground_state": {"method": "r²SCAN", "program": "our DFT code", "energy_above_hull_meV_per_atom": 0, "magnetic_order": "ferrimagnetic"}, "run_times": {"this_property": ["Our DFT code, r²SCAN single point with Bader charges (10 atoms, 432 k-points, spin-polarised): 60 s on 16 vCPUs (AMD EPYC)."]}}